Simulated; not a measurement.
{"formula": "PbTiO3", "space_group": "P4mm", "property": "point defect", "of": {"defect": "O vacancy", "site": ["O", "1b", 0.5, 0.5, 0.8397]}, "method": {"name": "r²SCAN supercell at one k-point, searched from several starting structures in PBEsol, corrected for its size, and set against HSE06's band edges, with the energies of the states that are stable or nearly so from a larger supercell of 125 atoms", "program": "VASP 6.6.1, with our DFT code for the band edges and the permittivity, and pydefect 0.10.1 for the correction", "known_error": "Seven anion vacancies' levels were 0.6 eV from measured ones on average; formation energies were 0.5 eV off for Schottky and Frenkel pairs, nearly all in halides, and a like calculation of neutral oxygen vacancies was 0.8 eV off; those tests had no larger supercell."}, "notes": ["The remaining notes are on the crystal's structure and ground state.", "The gap in r²SCAN is typically 20 to 30% too narrow, by our tests."], "caution": "Some of these results are doubtful; see the notes after them.", "values": {"host_band_gap_eV": 3.06, "stable_charges": [2, 0], "further_charges_may_be_stable": true, "transition_levels": [{"charges": "+2/0", "above_valence_band_eV": 2.43, "below_conduction_band_eV": 0.63}], "formation_energy_with_fermi_level_at_valence_band_top_eV": {"+2": -2.13, "0": 2.73}, "formation_energy_with_fermi_level_in_mid_gap_eV": 0.93, "growth_for_these_energies": {"favours_the_defect": "most", "chemical_potentials_from_elements_at_0_K_eV": {"O": -2.7}, "in_equilibrium_with": ["elemental Pb", "solid PbTi₃O₇ from the Materials Project"]}, "opposite_growth": {"chemical_potentials_from_elements_at_0_K_eV": {"O": -1.1}, "in_equilibrium_with": ["O₂ gas at 1000 K and 1 bar"], "adds_to_formation_energy_eV": 1.6}}, "structure": {"cell": {"a": 3.842, "c": 4.486}, "sites": [["Pb", "1a", 0, 0, 0], ["Ti", "1b", 0.5, 0.5, 0.4515], ["O", "1b", 0.5, 0.5, 0.8397], ["O", "2c", 0.5, 0, 0.3486]], "relaxed_in": "r²SCAN", "starting_structure": "a measured one from the Crystallography Open Database"}, "ground_state": {"method": "r²SCAN", "program": "our DFT code", "energy_above_hull_meV_per_atom": 0, "magnetic_order": "none"}, "notes_on_the_results": {"notes": ["Charges from +2 to 0 were calculated, in a supercell of 60 atoms whose images lie 9.7 Å apart. There, at one mean-value k-point, away from Γ, VASP relaxed twelve defect structures with PBEsol, and then, with r²SCAN, the best at each charge that the defect held. A relaxation stops, often at its first step in the second functional, once it is predicted to gain under 4 meV more in the first or 8 meV in the second, and that gain is counted. One that runs out of steps may have up to 50 meV left. The size correction (after Kumagai and Oba) uses a static permittivity of 17 to 52 by axis. Each of two sites of O had its own search through the charges. The numbers here are for the site O1, on which the defect costs least in r²SCAN, to within 0.1 eV, in mid-gap.", "Aligned by the mean electrostatic potential, HSE06's valence-band top lies 0.37 eV below r²SCAN's, and its conduction-band bottom 0.55 eV above r²SCAN's, whose gap is 2.14 eV with the supercell's settings. These values leave out spin–orbit coupling, which narrows the ground state's gap by 0.02 eV. Unless it is said below, a deep level stays put while those edges move, so its depth changes by that edge's shift.", "With r²SCAN, VASP also relaxed the states that are stable or nearly so in a larger supercell, of 125 atoms whose images lie 12.4 Å apart, and corrected them likewise. That changed their energies by −0.06 eV at +2, −0.03 eV at +1 with the electron trapped and −0.05 eV at 0. The results include those changes, while the structures, the relaxation that follows a capture and any other state's energy are the first cell's. Counting from the valence-band top, the first cell alone gave (+2/0) at 2.43 eV.", "The level (+2/0) takes more than one electron at once (negative U), and there the charge +1 lies 0.18 eV higher with its electron self-trapped (and its self-interaction taken out).", "At a charge of +2, its nearest Ti (at first 1.74 Å away) moves about 0.75 Å outwards. At a charge of 0, its nearest Ti (at first 1.74 Å away) moves about 0.05 Å outwards.", "The following capture's numbers are only for information, and aren't settled, since one of its two states is never stable. At a charge of +1 the defect can capture a hole from the valence-band top, which frees 2.61 eV. The atoms then move, by 2.4 amu^½ Å in mass-weighted distance, and give 0.79 eV to phonons, so the emission peaks at 1.82 eV. Of that relaxation, 0.30 eV is the correction for the cell's size, mostly for the ions' polarisation beyond it. The motion and its forces are only those within the cell. By the forces that set off that motion, the phonons' mean energy is 84 meV, and so the Huang–Rhys factor is 9.4. That makes the band 0.61 eV wide at half its height in the cold, and 0.63 eV at 300 K. The two states' parabolas cross 1.0 eV up, which is the classical barrier to capture without light. Any error in HSE06's gap passes into these energies. This capture is at the level (+2/+1), 2.61 eV above the valence-band top and 0.45 eV below the conduction-band bottom. That isn't among the levels above, since the state at a charge of +1 misses being stable by 0.18 eV where it comes nearest. In that state the electron traps itself. 78% of its orbital is on one Ti, with 7% on another Ti nearby. The first Ti's 5 bonds to O, of 1.89 to 1.93 Å, lengthen by between 0.01 and 0.11 Å.", "No run was made at a negative charge, since the search stops where PBEsol shows no level of the defect's own for more electrons, so such a state isn't ruled out.", "The levels on the other site are only for information, and are from r²SCAN's energies in the first supercell, counted from HSE06's valence-band top. On O2 it costs 0.46 eV more in mid-gap, and has (+2/+1) at 2.14 eV; (+1/0) at 2.16 eV.", "With the Fermi level at the valence-band top, the formation energy is 0.48 eV at a charge of +1. By these runs that charge is never stable.", "O₂ is taken as no richer than at 1000 K and 1 bar, and all else is at 0 K. With the Fermi level less than 1.07 eV above the valence-band top its energy is below zero, so it would form until it had pushed the Fermi level back.", "An element's sites are numbered in the order in which the structure lists them. In such a compound of Pb and Ti, HSE06's gap may be too wide as well as too narrow, and the levels' depths err with it. The edges' error also passes into the formation energies of charged states, and of those with a shallow or localised carrier.", "The remaining notes are on the crystal's structure and ground state.", "Its cell's c ends 8% longer than in the measured structure from which it began, which is beyond the usual error."]}, "run_times": {"this_property": ["Our DFT code, r²SCAN single point, 2 runs (5 atoms): 3 s (150 k-points) and 5 s (588 k-points) on 4 vCPUs (AMD EPYC).", "Our DFT code, HSE06 single point with band energies (5 atoms, 180 k-points, bands at 2 k-points): 19 s on 16 vCPUs (AMD EPYC).", "Our DFT code, r²SCAN single point with band energies (5 atoms, 256 k-points, bands at 4 k-points): 7 s on 4 vCPUs (Intel Xeon).", "Our DFT code, r²SCAN DFPT Γ-point phonons, permittivity and Born charges with their ground state (5 atoms, 150 k-points, further k-points of its own for the field's response): 19 s on 4 vCPUs (Intel Xeon 6975P-C).", "pydefect, finite-size charge corrections, 17 runs: 2 to 4 s each on 4 vCPUs, summing to 47 s.", "Its runs, timed or not, include those on the perfect crystal, and any on an element, but not those behind its hull of competing phases."]}}